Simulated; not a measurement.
{"formula": "C7H8CuIN2O", "space_group": "P-1", "property": "orbital make-up of the electronic states", "method": {"name": "r²SCAN+rVV10, with Löwdin's projections of the states", "program": "our DFT code", "known_error": "In our tests on 61 crystals, our DFT code and VASP agreed within 0.05 eV on a centre and 1 point on a share nine times in ten, but another choice of orbitals often changes a share by 10 to 60% of itself, and typically moves a centre by 0.1 eV, or by 0.3 for an early metal's d and 0.7 for a metal's p."}, "notes": ["Our DFT code projects the states on free atoms' orbitals, made orthogonal by Löwdin's method, and our own script averages over energy, so counts and shares are approximate.", "A shell's centre is the mean energy of the middle 80% of its filled states, over all its element's atoms, and its marks are the means around their 10% and 90% points. Its count includes its share of the bonds, so a formally empty shell has one too.", "What a shell has below the lowest energy that is counted, as in the 2s bands of N, O and F, is left out, so its count can be short.", "Energies are from the valence-band top, and states are counted down to −12 eV. A shell may have gaps between its marks, so its centre is a mean and needn't be a level. Weight in a distant band can pull a mark far out, and the centre too.", "The shares of the highest filled and the lowest empty state are means over any states that are degenerate with them. Those within 0.3 eV can differ, since a flatter band nearby can outweigh that state.", "The rest of the states lies in shells that aren't named, such as most elements' outer s, or in no orbital, as between the atoms. Most metals' empty p shells aren't projected on, so their neighbours' counts and shares take in part of that weight.", "These states are calculated without spin–orbit coupling, which would split I 5p.", "The remaining notes are on the crystal's structure and ground state.", "r²SCAN binds monovalent Cu in halides too weakly against divalent Cu and the metal, by 0.3 to 0.5 eV for each Cu atom in our tests against measurement. So it makes the real CuCl, CuBr and CuI unstable, and halides with less Cu too stable.", "r²SCAN+rVV10 puts Cu's and Ag's filled d levels too high, so such a compound's gap is typically 0.6 to 1.1 eV too narrow, and can close."], "structure": {"cell": {"a": 7.392, "b": 7.89, "c": 8.77, "alpha": 111.71, "beta": 99.87, "gamma": 107.61}, "sites": [["N", "2i", 0.1653, 0.133, 0.4091], ["N", "2i", 0.2528, 0.6338, 0.706], ["H", "2i", 0.0388, 0.7447, 0.1802], ["H", "2i", 0.104, 0.6895, 0.52], ["H", "2i", 0.205, 0.2725, 0.9099], ["H", "2i", 0.1276, 0.2538, 0.6997], ["H", "2i", 0.1907, 0.0747, 0.0474], ["H", "2i", 0.3607, 0.881, 0.1373], ["H", "2i", 0.3907, 0.1286, 0.5404], ["H", "2i", 0.396, 0.6018, 0.9113], ["Cu", "2i", 0.3073, 0.4264, 0.5296], ["C", "2i", 0.0034, 0.9829, 0.7138], ["C", "2i", 0.0784, 0.2034, 0.7922], ["C", "2i", 0.1209, 0.8868, 0.7748], ["C", "2i", 0.1529, 0.7315, 0.6574], ["C", "2i", 0.2031, 0.9479, 0.9514], ["C", "2i", 0.2991, 0.842, 0.0017], ["C", "2i", 0.3191, 0.6858, 0.8763], ["O", "2i", 0.2599, 0.0246, 0.4586], ["I", "2i", 0.3392, 0.5466, 0.2857]], "relaxed_in": "r²SCAN+rVV10", "starting_structure": "a measured one from the Crystallography Open Database"}, "values": {"filled_shells": {"N 2p": {"electrons_per_atom": 3.3, "centre_eV": -6.0, "lower_mark_eV": -9.4, "upper_mark_eV": -2.5}, "H 1s": {"electrons_per_atom": 0.6, "centre_eV": -6.6, "lower_mark_eV": -9.5, "upper_mark_eV": -4.4}, "Cu 3d": {"electrons_per_atom": 9.7, "centre_eV": -1.01, "lower_mark_eV": -3.0, "upper_mark_eV": -0.2}, "C 2p": {"electrons_per_atom": 2.6, "centre_eV": -5.97, "lower_mark_eV": -9.2, "upper_mark_eV": -2.7}, "O 2p": {"electrons_per_atom": 4.4, "centre_eV": -5.84, "lower_mark_eV": -9.7, "upper_mark_eV": -2.1}, "I 5p": {"electrons_per_atom": 5.6, "centre_eV": -2.21, "lower_mark_eV": -3.5, "upper_mark_eV": -0.4}}, "shares_within_0.3_eV_of_the_valence_band_top_percent": {"Cu 3d": 64, "I 5p": 19, "N 2p": 6, "C 2p": 5, "H 1s": 1, "the rest": 5}, "shares_within_0.3_eV_of_the_conduction_band_bottom_percent": {"C 2p": 62, "N 2p": 25, "Cu 3d": 4, "O 2p": 2, "H 1s": 1, "I 5p": 1, "the rest": 5}, "shares_of_the_highest_filled_state_percent": {"Cu 3d": 63, "I 5p": 24, "N 2p": 5, "C 2p": 2, "H 1s": 1, "the rest": 4}, "shares_of_the_lowest_empty_state_percent": {"C 2p": 60, "N 2p": 24, "Cu 3d": 6, "O 2p": 2, "H 1s": 2, "the rest": 5}}, "ground_state": {"method": "r²SCAN+rVV10", "program": "our DFT code", "energy_above_hull_meV_per_atom": 277, "magnetic_order": "none"}, "run_times": {"this_property": ["Our DFT code, r²SCAN+rVV10 single point with density of states (40 atoms, 4×4×4 k-mesh, 567-point k-mesh for the density of states): 2.1 min on 16 vCPUs (AMD EPYC)."]}}